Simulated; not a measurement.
{"formula": "Cs2KCu2Br6", "space_group": "C2/m", "property": "magnetic ground state among collinear orders", "method": {"name": "r²SCAN+rVV10", "program": "dft", "known_error": "On oxides and halides that come out as metals without a U in our tests, it told rightly whether a magnet has a net moment or is an antiferromagnet in 25 of 44, and gave moments to 32 of 38 that have no magnetic order. Its competing phases and elements may have used any of our builds. Put on one zero, their energies agreed within 0.13 meV per atom in nine of ten, but about one magnetic run in fifty ended in another state."}, "notes": ["The moments are spins alone, and a site's is that within a sphere whose radius is about 0.4 of its atom's shortest bond.", "A label such as Br2 counts that element's sites, in the structure's order.", "r²SCAN binds monovalent Cu in halides too weakly against divalent Cu and the metal, by 0.3 to 0.5 eV for each Cu atom in our tests against measurement. So it makes the real CuCl, CuBr and CuI unstable, and halides with less Cu too stable.", "Without a U, r²SCAN+rVV10 can turn an insulating oxide or halide with moments into a metal.", "r²SCAN+rVV10 can give a metal moments that are too large, or that the real one lacks, and can choose the wrong order."], "caution": "Some of these results are doubtful; see the notes after them.", "structure": {"cell": {"a": 13.695, "b": 7.536, "c": 8.594, "beta": 117.77}, "sites": [["Cs", "4i", 0.2204, 0, 0.722], ["K", "2a", 0, 0, 0], ["Cu", "4i", 0.4527, 0, 0.31], ["Br", "4i", 0.2612, 0, 0.1776], ["Br", "8j", 0.0577, 0.2511, 0.3285]], "relaxed_in": "r²SCAN+rVV10", "starting_structure": "a calculated one from the Alexandria database"}, "values": {"magnetic_order": "ferromagnetic", "kind_of_order_is_decided_in_this_method": false, "net_moment_μB_per_formula_unit": 1.0, "magnetisation_T": 0.03, "site_moments_μB": {"Cu": 0.3, "Br2": 0.05}, "spin_polarisation_at_fermi_level_percent": -100, "whole_band_gap_of_the_insulating_spin_eV": 3.56, "list_of_orders": [{"order": "spins opposed in all of the Cu–Cu pairs at 2.90 Å, none at 6.04 Å and all at 6.77 Å", "energy_meV_per_magnetic_atom": -1.0}, {"order": "spins opposed in all of the Cu–Cu pairs at 2.90 Å, all at 6.04 Å and none at 6.77 Å", "energy_meV_per_magnetic_atom": -1.0}, {"order": "spins opposed in all of the Cu–Cu pairs at 2.90 Å, all at 6.04 Å and all at 6.77 Å", "energy_meV_per_magnetic_atom": -0.7}, {"order": "spins opposed in half of the Cu–Cu pairs at 2.90 Å, half at 6.04 Å and all at 6.77 Å", "energy_meV_per_magnetic_atom": -0.4}, {"order": "parallel spins", "energy_meV_per_magnetic_atom": 0}]}, "ground_state": {"method": "r²SCAN+rVV10", "program": "dft", "energy_above_hull_meV_per_atom": 51}, "notes_on_the_results": {"notes": ["By their coarse meshes of k-points, the list's energies can be several meV off.", "The polarisation is averaged over about 0.1 eV, and is negative since it favours the minority spin.", "The crystal's relaxation moved far from the starting structure.", "The magnetic order is undecided, since the lowest states are too close to rank with confidence. One of them has opposed spins and no net moment, and the values are for another.", "This is the lowest state found from 19 collinear starts. The list's distances and energies, per Cu, are from rougher runs with fewer k-points, on the structure relaxed from parallel spins. With the full k-points, and relaxed only where that promised a gain, the best other state lies 0.6 meV per Cu higher. The list leaves out further states, from −0.1 up.", "The ground state's Fermi level lies about 0.3 eV below a gap of about 2.9 eV, with 1 hole between them for every 11 atoms. It is a half-metal, with its gap in the majority spin."]}}